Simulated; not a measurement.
{"formula": "LaY3Mg4", "space_group": "P4/mmm", "property": "a calculation that gave no result", "of": {"calculation": "magnetocrystalline anisotropy", "settings": {"functional": "r2SCAN", "self-consistent": false}}, "method": {"name": "magnetocrystalline anisotropy, for the crystal as relaxed in r²SCAN", "program": "dft"}, "caution": "The crystal's structure or ground state is in some doubt; see the notes after the results.", "structure": {"cell": {"a": 5.435, "c": 7.75}, "sites": [["La", "1a", 0, 0, 0], ["Y", "1b", 0, 0, 0.5], ["Y", "1c", 0.5, 0.5, 0], ["Y", "1d", 0.5, 0.5, 0.5], ["Mg", "4i", 0, 0.5, 0.2584]], "relaxed_in": "r²SCAN", "starting_structure": "a calculated one from the Alexandria database"}, "ground_state": {"method": "r²SCAN", "program": "dft", "energy_above_hull_meV_per_atom": 6, "magnetic_order": "ferrimagnetic"}, "notes_on_the_results": {"notes": ["The anisotropy is not settled, since the spins' response to spin–orbit coupling could not be solved.", "The remaining notes are on the crystal's structure and ground state.", "Only some starts reach its moments, and DFT often gives such a metal moments that the real one lacks, so this one's may not be real."]}, "run_times": {"this_calculation": ["r²SCAN single point with force-theorem magnetic anisotropy, stopped by an error, 2 runs (16 atoms, 5×5×5 k-mesh, spin-polarised): 2.3 to 3.4 min each on 16 vCPUs (AMD EPYC)."]}}